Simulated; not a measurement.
{"formula": "Na2SiO3", "space_group": "Cmc2_1", "property": "relaxed structure and ground state", "method": {"name": "optB86b-vdW", "program": "VASP 6.6.1", "in_general": "The crystal is relaxed with density functional theory in VASP, a plane-wave PAW code, using optB86b-vdW, a nonlocal van der Waals functional, with spin. DFT starts from a learned potential's guess (PET-MAD or PET-OMat) where that lies near the starting structure, and from the starting structure too where the guess goes far. A few collinear magnetic orders are tried wherever a moment survives, and the relaxation keeps the starting symmetry unless such an order lowers it. All this is at 0 K, for perfectly ordered crystals, without zero-point energy, spin–orbit coupling or a Hubbard U. VASP gives the energies, forces and stresses, and our own optimiser moves the atoms and the cell, with the stress corrected for the finite cutoff."}, "structure": {"cell": {"a": 10.568, "b": 6.096, "c": 4.827}, "sites": [["Na", "8b", 0.1653, 0.1615, 0], ["Si", "4a", 0, 0.3417, 0.4624], ["O", "4a", 0, 0.4123, 0.1219], ["O", "8b", 0.1304, 0.2114, 0.5192]], "relaxed_in": "optB86b-vdW", "starting_structure": "a measured one from the Crystallography Open Database", "before_relaxation": {"space_group": "Cmc2_1", "cell": {"a": 10.43, "b": 6.02, "c": 4.81}, "sites": [["Na", "8b", 0.166, 0.161, 0], ["Si", "4a", 0, 0.334, 0.437], ["O", "4a", 0, 0.423, 0.105], ["O", "8b", 0.13, 0.214, 0.5]]}}, "values": {"volume_Å3_per_atom": 12.96, "density_g_per_cm3": 2.61, "formation_energy_eV_per_atom": -2.467, "band_gap_eV": 3.99, "least_direct_gap_eV": 4.28, "magnetic_order": "none"}, "measured": ["Measured at an unlisted temperature: a = 10.430 Å, b = 6.020 Å and c = 4.810 Å (Grund and Pizy, Acta Crystallographica 5, 837, 1952; COD 2310858). The relaxed volume is 3.0% larger. In the measured cell, the relaxed fractional coordinates put every atom within 0.08 Å of its measured place."], "notes_on_the_results": {"notes": ["Relaxed Na₂SiO₃: space group Cmc2_1, 12 atoms in the primitive cell, 12.96 Å³ per atom, 2.61 g/cm³", "Neighbours: Na has 5 O at 2.30 to 2.55 Å [distorted NaO₅ trigonal bipyramid]. Si has 4 O (2 at 1.61, 1 at 1.69 and 1 at 1.70 Å) [SiO₄ tetrahedron, angles 102 to 117°]. O1 has 2 Si at 1.69 and 1.70 Å (132° apart) and 2 Na at 2.39 Å. O2 has 1 Si at 1.61 Å and 4 Na at 2.30 to 2.55 Å. The shortest Na–Si distance is 3.04 Å, Si–Si 3.09 Å and Na–Na 3.12 Å.", "Formation energy: −2.467 eV per atom, from bcc Na (space group Im-3m), Si (space group Fd-3m) and O₂ molecules.", "Magnetism: no moments survive from a start with parallel spins.", "Band gap (optB86b-vdW): 3.99 eV, indirect, from the zone-boundary point k = (0, 0, 0.5) to Γ. The least direct gap is 4.28 eV, at Γ. Here k is in the reciprocal axes of the conventional cell."]}, "run_times": {"this_calculation": ["VASP, optB86b-vdW single point, 2 runs (12 atoms): 40 s (36 k-points, spin-polarised, light settings) and 62 s (120 k-points) on 16 vCPUs (AMD EPYC).", "The learned potential PET-OMat, finite-difference Hessian to precondition DFT's relaxation (12 atoms): 17 s on 4 vCPUs (AMD EPYC).", "VASP, optB86b-vdW relaxation (12 atoms, 36 k-points, 3 steps): 96 s on 16 vCPUs (AMD EPYC).", "VASP, optB86b-vdW single point with band energies (12 atoms, 72 k-points, bands at 100 k-points): 99 s on 16 vCPUs (AMD EPYC).", "Together these used 80 vCPU-minutes."]}}